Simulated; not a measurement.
{"material": "amorphous SiO₂/largely crystalline HfO₂ with an oxide layer of 75% Pa and 25% Eu", "family": "dipole layers between amorphous silica and largely crystalline hafnia", "design": {"dopant": "Pa", "codopant": "Eu", "share": 25}, "added_cations_1e14_per_cm2": {"Eu": 1.81, "Pa": 5.44}, "method": "Learned potentials made this structure. NEP89 quenched the two films, and PET-MAD relaxed them, and then, with every mass set to 25 u, melted the middle of the stack at 5000 K, held it at 3200 K for 4.5 ps, cooled it to 1400 K in 9 ps and then to 100 K, and relaxed it. r²SCAN in VASP at 420 eV (PAW, Γ point, dipole correction) then relaxed it for up to 12 steps, towards 0.12 eV/Å. Atoms tagged 0 stayed where the potentials put them, and those tagged 2 moved as one body. A threshold shift is the vacuum step of a blank, which is the same stack with a layer of HfO₂, less this stack's. The learned potential is poor for open 4f shells, so it melted Y in place of Eu, and only the DFT relaxation tells the two apart. There Eu is trivalent, with its 4f electrons held in the core, so their levels are left out of the gap. Our DFT code has no PAW file of Eu, Gd or Yb with 4f in the core, so VASP calculated these cells. The undoped ones are our DFT code's.", "check_against_measurements": "This method missed its check: for six elements, differences between mean shifts were 0.32 V off, where 0.25 was allowed and predicting no change gives 0.44. That supports a large change's direction, and not its size. The other quantities are unchecked. No measured shift was compared for Eu. No measured shift was compared for Pa.", "limits": "There is no silicon channel, gate metal or fixed charge, and the layer was put at the interface by hand. The potentials have no explicit long-range electrostatics. PET-MAD's energies favour large dipoles more than r²SCAN's do, so it probably exaggerates differences between layers. The slab's free faces can set its gap. The melt's height is fixed by an assumed volume for each oxide, which the added thickness mostly repeats.", "note": "This is one small glass. Its step scatters from glass to glass by 0.6 to 1.2 V, depending on the layer, so only the mean of many is a prediction. A state's shares are of its weight inside VASP's PAW spheres, and another division would give other shares.", "zero_of_the_shifts": "The blank only adds HfO₂ to HfO₂, which should shift nothing, yet its vacuum step lies 0.26 ± 0.05 V from that of the stack with no layer, for an unknown cause. So the zero of these shifts is unsure by about that much, and those from the blank were mostly more negative than the measured ones.", "threshold_shift_of_all_cells_V": {"mean": -0.34, "standard_error": 0.055, "cells": 128, "mean_from_the_stack_with_no_layer": -0.075}, "r2SCAN": {"vacuum_step_hafnia_less_silica_eV": -1.741, "slab_gap_eV": 2.954, "highest_filled_state_shares": {"Si": 0.0, "O": 0.91, "Hf": 0.02, "Eu": 0.01, "Pa": 0.06}, "lowest_empty_state_shares": {"Si": 0.0, "O": 0.03, "Hf": 0.02, "Eu": 0.0, "Pa": 0.95}, "threshold_shift_V": 0.135, "largest_force_left_eV_per_angstrom": 0.104, "dopants": {"Eu": {"effective_coordination_number": 5.8, "oxygen_bond_angstrom": 2.32, "share_of_its_oxygens_on_Si": 0.25, "share_of_its_oxygens_on_Hf": 0.58}, "Pa": {"effective_coordination_number": 5.48, "oxygen_bond_angstrom": 2.194, "share_of_its_oxygens_on_Si": 0.16, "share_of_its_oxygens_on_Hf": 0.81}}, "Si_O_Si_bridges": 42, "oxygens_on_one_Si": 12, "O_O_bonds": 0}, "structure_from_the_learned_potentials": {"cell_angstrom": [10.5, 10.5, 30.0], "elements": "Si Si O O Si O O Si O Si Si Si O O O O Si Si O O O O Si O O O O O Si O Si O O O O O Si O Si O Si O O O O O O O O O Si O Si Si Si Si O Si O O O O O Si Si O O O O O O Si O Hf O Hf O O O O O O O O O Hf O Hf Hf O O O O O O Hf Hf O Hf Hf O O O O O O Hf Hf O Hf Hf Hf O O Hf O Hf O O Hf O Hf O O Hf Hf O Hf O O O O O O Hf O O O O Hf O Hf O O O Eu Pa Pa O Eu O Pa O Pa Pa O O O O O O Pa O O O O O O O O", "tags": "01100001000110100010110101011010010101101011100000010111000111101101010122212111112121121221121211112112222111212221222222221211222111221122111111111111111111111111111111", "positions_angstrom": [[4.136, 7.156, 6.527], [5.84, 0.186, 13.514], [7.169, 0.11, 14.46], [8.192, 3.64, 8.846], [0.783, 10.255, 6.179], [3.46, 0.611, 9.211], [5.888, 6.121, 8.746], [4.495, 6.198, 11.8], [10.328, 5.417, 8.124], [1.398, 2.364, 6.673], [1.23, 7.497, 6.098], [3.378, 5.027, 16.987], [9.792, 7.032, 12.414], [1.045, 3.868, 6.249], [3.686, 2.409, 10.814], [9.166, 0.664, 9.044], [3.33, 0.616, 7.604], [4.938, 7.411, 9.143], [0.74, 9.338, 14.038], [4.761, 0.127, 7.065], [9.146, 6.295, 16.101], [6.329, 3.439, 13.663], [5.347, 4.935, 7.724], [3.023, 0.193, 11.973], [4.253, 4.158, 8.633], [6.168, 1.147, 12.256], [7.31, 9.97, 7.28], [1.2, 6.595, 10.205], [9.056, 8.041, 11.271], [4.71, 5.647, 6.408], [8.576, 3.632, 10.377], [0.608, 2.029, 8.054], [0.932, 1.259, 5.544], [1.195, 0.998, 10.372], [3.703, 7.352, 8.086], [4.813, 4.739, 11.157], [5.804, 9.42, 7.348], [7.24, 3.156, 11.124], [9.709, 5.388, 12.441], [8.168, 1.87, 6.899], [10.475, 1.563, 9.487], [9.794, 10.191, 6.776], [5.553, 9.166, 13.035], [7.495, 7.873, 14.305], [9.381, 9.537, 11.815], [0.265, 6.257, 5.655], [1.03, 7.616, 7.728], [5.348, 8.243, 6.28], [2.071, 10.156, 7.198], [5.714, 8.797, 8.852], [7.937, 3.423, 7.272], [9.882, 2.693, 10.486], [8.584, 0.428, 7.522], [2.83, 1.01, 10.637], [3.845, 3.865, 10.177], [1.796, 5.537, 11.261], [6.418, 3.913, 7.095], [10.377, 4.962, 6.562], [2.784, 7.264, 5.67], [4.504, 7.352, 10.666], [9.248, 4.746, 13.814], [7.458, 7.815, 11.588], [4.231, 4.822, 15.643], [0.256, 6.779, 8.893], [7.056, 2.469, 12.555], [6.582, 0.118, 17.376], [2.973, 2.084, 6.974], [9.527, 7.624, 9.718], [0.846, 8.879, 5.328], [8.95, 5.055, 11.047], [8.918, 4.305, 6.317], [6.574, 7.865, 12.989], [3.492, 0.25, 24.608], [10.112, 7.247, 23.144], [5.978, 1.998, 22.844], [8.428, 5.653, 20.526], [5.976, 5.497, 22.852], [2.135, 0.278, 20.855], [9.386, 3.759, 20.77], [4.162, 4.5, 18.356], [1.148, 6.006, 14.706], [9.197, 9.483, 15.67], [0.727, 8.996, 22.852], [1.029, 7.765, 17.024], [0.724, 5.498, 22.858], [7.168, 9.253, 16.068], [10.154, 3.472, 16.069], [2.199, 1.998, 24.236], [5.848, 0.421, 19.162], [8.74, 3.746, 24.613], [8.701, 2.003, 22.649], [6.689, 5.105, 19.666], [10.031, 9.082, 19.082], [3.454, 2.005, 22.652], [9.931, 0.266, 21.047], [10.112, 3.747, 23.141], [3.238, 2.063, 20.446], [2.196, 9.428, 18.728], [1.084, 4.008, 14.768], [8.585, 1.837, 20.519], [5.977, 8.996, 22.849], [4.554, 3.739, 21.01], [1.396, 5.333, 18.941], [3.452, 8.995, 22.656], [3.49, 3.747, 24.611], [8.698, 5.496, 22.656], [2.198, 5.496, 24.241], [3.37, 9.036, 20.493], [2.001, 7.424, 20.367], [8.679, 8.94, 20.556], [2.198, 8.996, 24.24], [0.78, 0.317, 19.39], [8.741, 0.25, 24.603], [8.739, 7.247, 24.614], [7.447, 8.996, 24.237], [9.852, 7.211, 21.034], [10.115, 0.248, 23.136], [6.299, 3.746, 24.662], [3.449, 5.496, 22.654], [7.449, 1.998, 24.233], [3.489, 7.246, 24.609], [4.865, 0.248, 23.138], [6.302, 0.249, 24.662], [1.049, 3.746, 24.668], [0.53, 7.258, 18.957], [7.447, 5.496, 24.239], [6.504, 5.487, 17.124], [4.812, 3.049, 14.898], [1.052, 0.248, 24.662], [1.049, 7.249, 24.672], [6.299, 7.248, 24.665], [9.484, 5.914, 18.863], [4.647, 0.243, 20.971], [0.465, 1.658, 14.057], [4.861, 3.747, 23.137], [8.701, 8.993, 22.654], [6.909, 2.263, 19.602], [2.044, 3.726, 20.888], [0.727, 1.999, 22.849], [4.862, 7.245, 23.138], [3.424, 6.619, 17.474], [6.077, 3.588, 18.346], [8.38, 3.74, 17.876], [4.482, 7.174, 20.913], [2.933, 6.137, 12.25], [8.04, 4.413, 15.724], [10.444, 3.749, 18.245], [3.136, 5.383, 20.448], [6.09, 2.963, 16.42], [2.451, 0.658, 13.961], [4.561, 1.93, 18.858], [10.279, 7.58, 15.131], [7.617, 8.099, 17.708], [3.226, 8.661, 16.894], [9.545, 0.222, 13.672], [9.726, 1.658, 18.883], [2.331, 4.409, 10.263], [0.749, 4.825, 12.288], [4.758, 9.034, 18.923], [4.691, 0.966, 14.37], [8.498, 2.012, 13.121], [6.096, 7.003, 18.39], [2.777, 10.289, 15.989], [7.439, 10.489, 20.393], [7.337, 7.477, 20.316], [5.557, 6.573, 12.937], [1.726, 2.051, 18.94], [5.296, 8.307, 16.324], [2.786, 2.906, 14.378], [1.951, 4.299, 16.675]]}, "structure_after_r2SCAN": {"cell_angstrom": [10.5, 10.5, 30.0], "elements": "Si Si O O Si O O Si O Si Si Si O O O O Si Si O O O O Si O O O O O Si O Si O O O O O Si O Si O Si O O O O O O O O O Si O Si Si Si Si O Si O O O O O Si Si O O O O O O Si O Hf O Hf O O O O O O O O O Hf O Hf Hf O O O O O O Hf Hf O Hf Hf O O O O O O Hf Hf O Hf Hf Hf O O Hf O Hf O O Hf O Hf O O Hf Hf O Hf O O O O O O Hf O O O O Hf O Hf O O O Eu Pa Pa O Eu O Pa O Pa Pa O O O O O O Pa O O O O O O O O", "tags": "01100001000110100010110101011010010101101011100000010111000111101101010122212111112121121221121211112112222111212221222222221211222111221122111111111111111111111111111111", "positions_angstrom": [[4.136, 7.156, 6.527], [5.858, -0.063, 13.575], [7.169, -0.225, 14.545], [8.192, 3.64, 8.846], [0.783, 10.255, 6.179], [3.46, 0.611, 9.211], [5.888, 6.121, 8.746], [4.464, 6.103, 11.772], [10.328, 5.417, 8.124], [1.398, 2.364, 6.673], [1.23, 7.497, 6.098], [3.353, 4.615, 16.865], [9.754, 6.887, 12.408], [1.045, 3.868, 6.249], [3.674, 2.357, 10.852], [9.166, 0.664, 9.044], [3.33, 0.616, 7.604], [4.938, 7.411, 9.143], [0.582, 9.155, 14.011], [4.761, 0.127, 7.065], [8.953, 6.136, 16.112], [6.283, 3.222, 13.532], [5.347, 4.935, 7.724], [3.063, 0.024, 11.886], [4.253, 4.158, 8.633], [6.249, 0.828, 12.282], [7.31, 9.97, 7.28], [1.212, 6.564, 10.185], [9.003, 7.931, 11.293], [4.71, 5.647, 6.408], [8.531, 3.511, 10.371], [0.608, 2.029, 8.054], [0.932, 1.259, 5.544], [1.201, 0.964, 10.37], [3.703, 7.352, 8.086], [4.806, 4.657, 11.132], [5.804, 9.42, 7.348], [7.264, 2.816, 11.054], [9.662, 5.236, 12.41], [8.168, 1.87, 6.899], [10.491, 1.544, 9.481], [9.794, 10.191, 6.776], [5.511, 8.931, 13.105], [7.521, 7.618, 14.277], [9.274, 9.416, 11.897], [0.265, 6.257, 5.655], [1.03, 7.616, 7.728], [5.348, 8.243, 6.28], [2.071, 10.156, 7.198], [5.714, 8.797, 8.852], [7.937, 3.423, 7.272], [9.913, 2.691, 10.466], [8.584, 0.428, 7.522], [2.833, 0.953, 10.634], [3.832, 3.796, 10.154], [1.762, 5.448, 11.199], [6.418, 3.913, 7.095], [10.377, 4.962, 6.562], [2.784, 7.264, 5.67], [4.514, 7.295, 10.674], [9.246, 4.608, 13.808], [7.408, 7.642, 11.583], [4.192, 4.594, 15.5], [0.256, 6.779, 8.893], [7.068, 2.205, 12.516], [6.46, -0.211, 17.184], [2.973, 2.084, 6.974], [9.513, 7.567, 9.748], [0.846, 8.879, 5.328], [8.76, 4.923, 11.114], [8.918, 4.305, 6.317], [6.55, 7.652, 12.994], [3.35, -0.373, 24.32], [9.97, 6.624, 22.856], [5.836, 1.375, 22.556], [8.373, 5.004, 20.295], [5.834, 4.874, 22.564], [1.97, -0.312, 20.606], [9.335, 3.114, 20.501], [4.098, 3.968, 18.196], [1.074, 5.646, 14.624], [9.174, 9.094, 15.738], [0.585, 8.373, 22.564], [1.028, 7.238, 16.819], [0.583, 4.876, 22.57], [7.172, 8.793, 16.16], [10.075, 3.198, 16.054], [2.057, 1.376, 23.948], [5.715, -0.123, 18.976], [8.599, 3.124, 24.325], [8.56, 1.38, 22.361], [6.567, 4.519, 19.581], [9.99, 8.468, 18.812], [3.313, 1.382, 22.364], [9.78, -0.388, 20.761], [9.97, 3.125, 22.853], [3.084, 1.46, 20.195], [2.123, 8.892, 18.484], [1.025, 3.647, 14.697], [8.44, 1.184, 20.283], [5.835, 8.374, 22.561], [4.378, 3.117, 20.739], [1.356, 4.787, 18.724], [3.311, 8.373, 22.368], [3.348, 3.124, 24.323], [8.557, 4.874, 22.368], [2.056, 4.874, 23.953], [3.205, 8.473, 20.248], [1.895, 6.853, 20.147], [8.497, 8.312, 20.155], [2.056, 8.373, 23.952], [0.636, -0.3, 19.132], [8.599, -0.373, 24.315], [8.597, 6.625, 24.326], [7.305, 8.373, 23.949], [9.74, 6.623, 20.729], [9.973, -0.375, 22.848], [6.158, 3.123, 24.374], [3.308, 4.874, 22.366], [7.307, 1.376, 23.945], [3.348, 6.624, 24.321], [4.723, -0.375, 22.85], [6.16, -0.373, 24.374], [0.908, 3.123, 24.38], [0.456, 6.664, 18.723], [7.305, 4.873, 23.951], [6.417, 5.178, 17.146], [4.746, 2.833, 14.711], [0.91, -0.374, 24.374], [0.907, 6.627, 24.384], [6.157, 6.625, 24.377], [9.46, 5.258, 18.646], [4.481, -0.341, 20.724], [0.41, 1.452, 14.135], [4.719, 3.124, 22.849], [8.559, 8.371, 22.366], [6.738, 1.676, 19.48], [1.859, 3.092, 20.585], [0.585, 1.376, 22.561], [4.72, 6.622, 22.85], [3.436, 6.154, 17.53], [6.006, 3.053, 18.23], [8.223, 3.176, 17.814], [4.408, 6.595, 20.586], [2.895, 6.034, 12.206], [7.94, 4.132, 15.699], [10.374, 3.102, 18.171], [2.968, 4.768, 20.185], [5.965, 2.682, 16.261], [2.406, 0.377, 13.898], [4.417, 1.361, 18.647], [10.201, 7.21, 15.028], [7.429, 7.953, 18.115], [3.243, 8.141, 16.712], [9.438, -0.014, 13.822], [9.575, 1.035, 18.648], [2.315, 4.333, 10.201], [0.68, 4.692, 12.148], [4.622, 8.509, 18.719], [4.694, 0.775, 14.338], [8.478, 1.812, 13.207], [5.918, 6.509, 18.548], [2.884, 9.789, 15.791], [7.3, 9.902, 20.193], [7.221, 6.764, 20.337], [5.512, 6.39, 12.953], [1.558, 1.447, 18.644], [5.345, 7.821, 16.285], [2.748, 2.677, 14.181], [1.961, 3.839, 16.523]]}, "run_times": ["melt and quench of 2 cells with the learned potential PET-MAD, 64 runs (170 atoms): 2,748 to 5,863 s each on 4 vCPUs (AMD EPYC, Intel Xeon).", "r²SCAN relaxation in VASP, 128 runs (170 atoms): 1,240 to 6,112 s each on 16 vCPUs (AMD EPYC, Intel Xeon).", "HSE06 single point in VASP, 4 runs (170 atoms): 1,778 to 3,280 s each on 16 vCPUs (AMD EPYC)."]}